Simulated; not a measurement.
{"series": "Mo(C6H6)* → Mo* + C6H6* (C6H6 is benzene, C6H6) on Mo(110)", "what_changes": "the layer that covers the face", "about": "These values are gathered from the members' own records, and the series may have further members that aren't given here. A pair of members is compared in the methods that have both. The methods disagree on it if two put it in opposite orders, each by more than any stated margin, and it's otherwise too close to tell if one is within that margin. Signs are counted likewise. A percentage is null where the mean size is within the margin. Agreement between methods doesn't show that they're right.", "quantities": [{"quantity": "the top above the reactants, in eV", "methods_and_checks": ["Plane-wave PAW DFT. rev-vdW-DF2 made the structures and vibrations, from starts that learned potentials proposed, and r²SCAN+rVV10, optB88-vdW and RPBE are single points on those structures. optB88-vdW is close kin to rev-vdW-DF2, so their agreement shows little. RPBE has no dispersion, so it binds large fragments too weakly, to the slab and to each other. A star marks what is adsorbed. Energies are electronic, with no zero-point energy unless they say so. PET-MAD ran with D3 dispersion. A covered cell keeps its whole layer, and no barrier to getting through that is counted. Against 15 barriers of small molecules on Ru, Rh, Ir and NiAl, derived from measurements (three are those of functionals that match molecular beams, one of them RPBE), the mean absolute error was 0.41 eV (46% of the mean size) in rev-vdW-DF2, 0.50 (55%) in r²SCAN+rVV10, 0.35 (39%) in optB88-vdW and 0.16 (18%) in RPBE. On average rev-vdW-DF2 put the 7 from the gas 0.56 eV (77%) too low, the 5 splittings on the surface 0.29 eV (31%) too low and the 3 recombinations 0.28 eV (22%) too high. In rev-vdW-DF2, 29 differences between them of over 0.2 eV (0.87 on average) were 58% off, and 86% had the right sign. So rev-vdW-DF2 missed our pass mark (0.2 eV and 25%, with differences under 50% off and 85% right in sign). RPBE met it. Trends between faces are barely tested. No measured case had a halogen, a precursor or a large ligand, or was on Mo or a silicide. That check is of clean faces. Among spectators only two values were checked, water's binding among O on Ru and CO's barrier to burning among O on Rh (with 0.44 of a layer, against the measured 0.5), and the mean absolute error was 0.18 eV (20% of the mean size) in rev-vdW-DF2, 0.33 (37%) in r²SCAN+rVV10, 0.18 (21%) in optB88-vdW and 0.27 (30%) in RPBE. These are too few for a pass."], "members": [{"member": "none", "rev-vdW-DF2": 0.38, "r²SCAN+rVV10": 0.43, "optB88-vdW": 0.31, "RPBE": 0.3}, {"member": "CN*, 5 in the cell, or 4.5 a nm²", "note": "On the lowest proposed path DFT couldn't converge this step's saddle, so the barrier is only an estimate, which may be too high or too low. Its own record lists doubts. ", "r²SCAN+rVV10": 2.66, "optB88-vdW": 2.43, "RPBE": 2.84}, {"member": "O*, 12 in the cell, or 10.7 a nm²", "note": "On the lowest proposed path DFT couldn't converge this step's saddle, so the barrier is only an estimate, which may be too high or too low. Its own record lists doubts. ", "rev-vdW-DF2": 2.2, "r²SCAN+rVV10": 2.34, "optB88-vdW": 2.03, "RPBE": 2.08}]}]}